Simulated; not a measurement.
{"series": "Reduction of V(V) with 2 × L, at a net charge of 0, to V(IV), with a proton for each electron", "what_changes": "the ligand L", "about": "These values are gathered from the members' own records, and the series may have further members that aren't given here. A pair of members is compared in the methods that have both. The methods disagree on it if two put it in opposite orders, each by more than any stated margin, and it's otherwise too close to tell if one is within that margin. Signs are counted likewise. A percentage is null where the mean size is within the margin. Agreement between methods doesn't show that they're right.", "quantities": [{"quantity": "standard potential against the hydrogen electrode, in V, with 12 outer waters", "methods_and_checks": ["Single points in def2-TZVPD and SMD water, with any CCSD(T) in a local approximation (DLPNO) and near its basis limit, on B3LYP-D4's structures and vibrations of the lowest forms that a learned potential proposed, at 25 °C. Any CCSD(T) has ωB97M-V's outer waters. All methods share their arrangements, which scatter by about 6 kJ/mol a solute, so small differences between members may be chance. Against 76 potentials that were measured, or follow from measured constants, ωB97M-V's values with 12 outer waters were 0.20 V off on average (34% of their mean size), with a mean error of +0.12. The other methods' average misses were: PBE0-D3(BJ) 0.19, r²SCAN-D4 0.31, CCSD(T) 0.08 (on 12). Between like-charged cases that differ only in the ion or the ligand, the 104 changes were off by 35% of their measured mean size, and 96% of the 83 of 0.2 V or more had the right sign. Within one oxidation state, the 46 changes were off by 14% of their measured mean size, and 100% of the 35 of 0.2 V or more had the right sign. The check of ωB97M-V, whose marks were 0.3 V, 50% and 85%, was passed."], "members": [{"member": "chloride", "note": "[VOCl₂(OH)(H₂O)₂] + H⁺ + e⁻ ⇌ [VOCl₂(H₂O)₃]. Its record lists a doubt.", "ωB97M-V": 1.53, "PBE0-D3(BJ)": 1.35, "r²SCAN-D4": 0.75}, {"member": "fluoride", "note": "[VOF₂(OH)(H₂O)₂] + H⁺ + e⁻ ⇌ [VOF₂(H₂O)₃]. Its record lists a doubt.", "ωB97M-V": 1.4, "PBE0-D3(BJ)": 1.25, "r²SCAN-D4": 0.61}], "agreement": {"margin": 0.05, "all methods": {"on_each_member's_sign": {"agree": 2, "disagree": 0}, "on_each_pair's_order": {"agree": 1, "disagree": 0}}, "PBE0-D3(BJ) against ωB97M-V": {"on_each_member's_sign": {"agree": 2, "disagree": 0}, "on_each_pair's_order": {"agree": 1, "disagree": 0}, "mean_difference": -0.165, "mean_absolute_difference_as_percent_of_the_mean_size": 11.3, "mean_absolute_difference_in_changes_between_members_as_percent_of_their_mean_size": 23.1}, "r²SCAN-D4 against ωB97M-V": {"on_each_member's_sign": {"agree": 2, "disagree": 0}, "on_each_pair's_order": {"agree": 1, "disagree": 0}, "mean_difference": -0.785, "mean_absolute_difference_as_percent_of_the_mean_size": 53.6, "mean_absolute_difference_in_changes_between_members_as_percent_of_their_mean_size": 7.7}}}, {"quantity": "standard potential against the hydrogen electrode, in V, with no outer waters", "methods_and_checks": ["Single points in def2-TZVPD and SMD water, with any CCSD(T) in a local approximation (DLPNO) and near its basis limit, on B3LYP-D4's structures and vibrations of the lowest forms that a learned potential proposed, at 25 °C. Each species' form was chosen by ωB97M-V, allowing for outer waters, and so needn't be its lowest without them, or in another method. Against 76 potentials that were measured, or follow from measured constants, ωB97M-V's values with no outer waters were 0.47 V off on average (83% of their mean size), with a mean error of +0.43. The other methods' average misses were: PBE0-D3(BJ) 0.36, r²SCAN-D4 0.27, LC-ωPBE-D3(BJ) 0.44, CCSD(T) 0.29 (on 12). Between like-charged cases that differ only in the ion or the ligand, the 104 changes were off by 29% of their measured mean size, and 99% of the 83 of 0.2 V or more had the right sign. Within one oxidation state, the 46 changes were off by 18% of their measured mean size, and 100% of the 35 of 0.2 V or more had the right sign. The check of ωB97M-V, whose marks were 0.3 V, 50% and 85%, was missed."], "members": [{"member": "chloride", "note": "[VOCl₂(OH)(H₂O)₂] + H⁺ + e⁻ ⇌ [VOCl₂(H₂O)₃]. Its record lists a doubt.", "ωB97M-V": 1.5, "PBE0-D3(BJ)": 1.3, "r²SCAN-D4": 0.71, "LC-ωPBE-D3(BJ)": 1.53}, {"member": "fluoride", "note": "[VOF₂(OH)(H₂O)₂] + H⁺ + e⁻ ⇌ [VOF₂(H₂O)₃]. Its record lists a doubt.", "ωB97M-V": 1.17, "PBE0-D3(BJ)": 0.98, "r²SCAN-D4": 0.36, "LC-ωPBE-D3(BJ)": 1.17}], "agreement": {"margin": 0.05, "all methods": {"on_each_member's_sign": {"agree": 2, "disagree": 0}, "on_each_pair's_order": {"agree": 1, "disagree": 0}}, "PBE0-D3(BJ) against ωB97M-V": {"on_each_member's_sign": {"agree": 2, "disagree": 0}, "on_each_pair's_order": {"agree": 1, "disagree": 0}, "mean_difference": -0.195, "mean_absolute_difference_as_percent_of_the_mean_size": 14.6, "mean_absolute_difference_in_changes_between_members_as_percent_of_their_mean_size": 3.0}, "r²SCAN-D4 against ωB97M-V": {"on_each_member's_sign": {"agree": 2, "disagree": 0}, "on_each_pair's_order": {"agree": 1, "disagree": 0}, "mean_difference": -0.8, "mean_absolute_difference_as_percent_of_the_mean_size": 59.9, "mean_absolute_difference_in_changes_between_members_as_percent_of_their_mean_size": 6.1}, "LC-ωPBE-D3(BJ) against ωB97M-V": {"on_each_member's_sign": {"agree": 2, "disagree": 0}, "on_each_pair's_order": {"agree": 1, "disagree": 0}, "mean_difference": 0.015, "mean_absolute_difference_as_percent_of_the_mean_size": 1.1, "mean_absolute_difference_in_changes_between_members_as_percent_of_their_mean_size": 9.1}}}]}